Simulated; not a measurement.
{"formula": "Ba2Bi2O5", "space_group": "P4/mmm", "property": "lattice thermal conductivity", "of": {"temperature_K": 300}, "method": {"name": "harmonic phonons by finite displacements in r²SCAN", "program": "Our DFT code for the forces and phonopy 4.13 for the interpolation, with our own scripts for the force constants and sums", "known_error": "In our tests of r²SCAN, 11 of 136 crystals with a measured structure had an imaginary mode, and in 7 crystals whose lowest mode was at 20i to 73i cm⁻¹, VASP's lay within 9 cm⁻¹ of it."}, "notes": ["The electrons are smeared by 0.15 eV, which weakens any anomaly that comes from the Fermi surface.", "In a metal an imaginary mode can depend on the functional: in our test on a compound without moments, one of about 70i cm⁻¹ in r²SCAN was a real 75 in PBEsol.", "The k-points can move a metal's low modes far: in our tests a denser mesh raised one by half in one metal, and made a large imaginary one real in another.", "The vibrations are calculated without spin–orbit coupling, which can shift them with such heavy atoms."], "caution": "Some of these results are doubtful; see the notes after them.", "structure": {"cell": {"a": 4.553, "c": 7.835}, "sites": [["Ba", "1a", 0, 0, 0], ["Ba", "1b", 0, 0, 0.5], ["Bi", "2h", 0.5, 0.5, 0.2677], ["O", "1c", 0.5, 0.5, 0], ["O", "4i", 0, 0.5, 0.263]], "relaxed_in": "r²SCAN", "starting_structure": "a calculated one from the Open Quantum Materials Database"}, "values": {"conductivity_W_per_m_K": null}, "ground_state": {"method": "r²SCAN", "program": "our DFT code", "energy_above_hull_meV_per_atom": 94, "magnetic_order": "none"}, "notes_on_the_results": {"notes": ["No conductivity was calculated, since the Boltzmann equation needs every phonon to be real.", "The imaginary modes weren't calculated again with more k-points, although too few can make one where the bands are steep.", "There are imaginary modes at 8 of the 8 wavevectors that were calculated. The lowest calculated mode is 124i cm⁻¹ at R. It has 99% of its kinetic energy on O. O moves furthest. So the crystal, as calculated, would distort at 0 K, unless zero-point motion prevents it. Heat can make such a structure stable, which harmonic phonons can't show.", "The remaining notes are on the crystal's structure and ground state.", "The crystal lies 94 meV per atom above another structure of this formula, one from our own calculations in space group P2_1/m.", "Another structure of this formula, one from the Materials Project in space group P2_1/c, lies 92 meV per atom below the crystal.", "The ground state's bands, in r²SCAN, touch or overlap only slightly, and that functional can close a real gap."]}, "run_times": {"this_property": ["Our DFT code, r²SCAN single point (9 atoms, 512 k-points): 16 s on 4 vCPUs (AMD EPYC).", "Our DFT code, r²SCAN single point, 38 runs: from 14 s (9 atoms, 512 k-points) to 96 s (36 atoms, 128 k-points) on 16 vCPUs, summing to 25 min.", "phonopy, phonon spectrum and thermal properties from given force constants (9 atoms): 2 s on 4 vCPUs (AMD EPYC).", "phonopy, phonon density of states from given force constants (9 atoms): 2 s on 4 vCPUs (AMD EPYC).", "Together these used 6.6 vCPU-hours."]}}